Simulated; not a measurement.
{"formula": "La2Mg4CoCu", "space_group": "Amm2", "property": "relaxed structure and formation energy", "method": {"name": "r²SCAN", "program": "dft", "known_error": "On magnetic metals in our tests, it missed measured formation enthalpies by 0.08 eV per atom and volumes by 2% on average. Its competing phases and elements may have used one too. Put on one zero, their energies agreed within 0.13 meV per atom in nine of ten, but about one magnetic run in fifty ended in another state."}, "notes": ["A learned potential took the relaxation's first steps, and DFT finished it. No distortion of lower symmetry was looked for, except any that an order of spins or orbitals brings, so the crystal may be unstable against one.", "The hull is built from a list of measured and predicted phases of these elements, in the same method. Most of those were relaxed by a learned potential and then loosely by DFT, which in a few left the potential's cell as it was.", "In our tests the cohesive energies of 22 transition metals missed by 0.4 eV per atom on average, and a compound carries its elements' errors in proportion.", "The states at the Fermi level are averaged over about 0.1 eV.", "A label such as La1 counts that element's sites, in the structure's order.", "Our list of phases has no other structure of this formula, so none was compared.", "r²SCAN puts the magnetic metals Cr, Fe and Co too low in energy beside many of their compounds, so one that has been made can seem unstable, most of all where that element is among its competing phases. In our tests, the formation energies of CoSb, Co₂P, Zr₂Co, HfCo₂, FeGe, FeSi and Cr₃Si lay about 0.1 to 0.2 eV per atom above measured ones, but those of Pt's alloys with Cr or Fe (CrPt₃, FePt, FePt₃ and Fe₃Pt) lay about as far below."], "caution": "Some of these results are doubtful; see the notes after them.", "values": {"formation_energy_eV_per_atom": -0.089, "energy_above_hull_meV_per_atom": 53, "cohesive_energy_eV_per_atom": 3.0, "band_gap_eV": 0.0, "states_at_fermi_level_per_eV_per_atom": 0.52, "unenhanced_sommerfeld_coefficient_mJ_per_K2_per_mol_of_atoms": 1.22, "density_g_per_cm3": 4.5, "volume_Å3_per_atom": 22.96, "magnetic_order": "antiferromagnetic", "kind_of_order_is_decided_in_this_method": true, "net_moment_μB_per_formula_unit": 0.0, "dimensions_of_bonding": 3, "is_polar": true, "nearest_neighbours_Å": {"La–Co": 2.27, "Mg–Cu": 2.71, "Mg–Co": 2.75, "La–Cu": 2.88}, "neighbours": {"La1": "1 Co at 2.27 Å and 10 Mg (4 at 3.38, 2 at 3.44 and 4 at 3.52 Å)", "La2": "3 Cu (1 at 2.88 and 2 at 3.14 Å) and 10 Mg (2 at 3.32, 4 at 3.51 and 4 at 3.52 Å)", "Mg1": "1 Cu at 2.71 Å, 2 Co at 2.75 Å, 4 Mg (2 at 3.04, 1 at 3.09 and 1 at 3.33 Å) and 5 La (2 at 3.38, 1 at 3.44 and 2 at 3.51 Å)", "Mg2": "1 Co at 2.85 Å, 2 Cu at 2.88 Å, 4 Mg (2 at 3.04, 1 at 3.24 and 1 at 3.33 Å) and 5 La (1 at 3.32 and 4 at 3.52 Å)", "Co": "1 La at 2.27 Å and 6 Mg (4 at 2.75 and 2 at 2.85 Å)", "Cu": "6 Mg (2 at 2.71 and 4 at 2.88 Å) and 3 La (1 at 2.88 and 2 at 3.14 Å)"}, "lowest_mixture_of_other_formulas": [{"formula": "LaMg2Cu", "space_group": "Cmcm", "share_of_atoms": 0.5, "formation_energy_eV_per_atom": -0.171, "structure_is_from": "OQMD"}, {"formula": "LaMg3", "space_group": "Fm-3m", "share_of_atoms": 0.333, "formation_energy_eV_per_atom": -0.152, "structure_is_from": "the Materials Project"}, {"formula": "LaCo3", "space_group": "R-3m", "share_of_atoms": 0.167, "formation_energy_eV_per_atom": -0.036, "structure_is_from": "Alexandria"}], "energy_above_that_mixture_meV_per_atom": 53}, "structure": {"cell": {"a": 8.03, "b": 4.525, "c": 10.111}, "sites": [["La", "2a", 0, 0, 0], ["La", "2b", 0.5, 0, 0.0912], ["Mg", "4c", 0.1925, 0, 0.6964], ["Mg", "4c", 0.2983, 0, 0.3784], ["Co", "2a", 0, 0, 0.2247], ["Cu", "2b", 0.5, 0, 0.8067]], "relaxed_in": "r²SCAN", "before_relaxation": {"source": "a calculated one from the Open Quantum Materials Database", "space_group": "Amm2", "cell": {"a": 8.114, "b": 4.44, "c": 10.114}, "sites": [["La", "2a", 0, 0, 0], ["La", "2b", 0.5, 0, 0.0983], ["Mg", "4c", 0.1915, 0, 0.6993], ["Mg", "4c", 0.2977, 0, 0.3855], ["Co", "2a", 0, 0, 0.237], ["Cu", "2b", 0.5, 0, 0.8105]]}}, "notes_on_the_results": {"notes": ["The formation energy is relative to double hcp La, hcp Mg, ferromagnetic fcc Co (lower in r²SCAN than its usual form) and fcc Cu.", "Only some starts reach its moments, and DFT often gives such a metal moments that the real one lacks, so this one's may not be real."]}, "run_times": {"relaxation_and_ground_state": ["The learned potential PET-OMat, first guess at the structure, which DFT may not use (8 atoms): 7 s on 4 vCPUs (AMD EPYC).", "r²SCAN single point, 11 runs (8 atoms): from 15 s (384 k-points, light settings) to 45 s (240 k-points, spin-polarised, light settings) on 4 vCPUs (AMD EPYC), summing to 5.2 min.", "r²SCAN single point, 7 runs (spin-polarised): from 34 s (16 atoms, 160 k-points, light settings) to 2.3 min (32 atoms, 96 k-points, light settings) on 16 vCPUs (AMD EPYC), summing to 8.0 min.", "r²SCAN relaxation, 4 runs: from 18 s (8 atoms, 240 k-points, 6 steps) to 1.8 min (16 atoms, 105 k-points, spin-polarised, 6 steps) on 16 vCPUs (AMD EPYC), summing to 3.7 min.", "r²SCAN single point with band energies (16 atoms, 288 k-points, bands at 188 k-points, spin-polarised): 3.0 min on 16 vCPUs (AMD EPYC).", "Together these used 4.3 vCPU-hours."]}}